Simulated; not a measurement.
{"formula": "Ca3Ni7Pd2", "space_group": "R-3m", "property": "plasma frequency and Fermi velocity", "method": {"name": "r²SCAN", "program": "The DFT code and BoltzTraP2 26.3.1", "known_error": "In our tests on 28 metals, its plasma frequencies missed the measured ones by 13% in the median and were mostly too high, most of all in the magnets Fe and FeSn, at 1.7 and 2.6 times the measured."}, "notes": ["BoltzTraP2 interpolated the bands from 290 irreducible k-points. The sums over the Fermi surface are at 300 K, without spin–orbit coupling. The plasma frequency is Drude's, unscreened. All electrons are taken to have one mean free path λ, which isn't calculated. Correlations that make electrons heavier are left out.", "These are the figures of the magnetic order that is given, and can change much with that order.", "The remaining notes are on the crystal's structure and ground state.", "r²SCAN can give a metal moments that are too large, or that the real one lacks, and can choose the wrong order."], "caution": "The crystal's structure or ground state is in some doubt; see the notes after the results.", "values": {"plasma_frequency_eV": 3.19, "rms_fermi_velocity_1e5_m_per_s": 3.25, "resistivity_times_mean_free_path_1e-16_ohm_m2": 18.0, "lowest_plasma_frequency_eV": 2.71, "highest_plasma_frequency_eV": 3.41, "resistivity_times_mean_free_path_along_best_axis_1e-16_ohm_m2": 16.1, "resistivity_times_mean_free_path_along_worst_axis_1e-16_ohm_m2": 23.4, "spin_polarisation_of_current_percent": 19}, "structure": {"cell": {"a": 5.014, "c": 24.886}, "sites": [["Ca", "3a", 0, 0, 0], ["Ca", "6c", 0, 0, 0.1404], ["Ni", "3b", 0, 0, 0.5], ["Ni", "18h", 0.1658, 0.8342, 0.4188], ["Pd", "6c", 0, 0, 0.3322]], "relaxed_in": "r²SCAN", "starting_structure": "a calculated one from the Open Quantum Materials Database"}, "ground_state": {"method": "r²SCAN", "program": "dft", "energy_above_hull_meV_per_atom": 63, "magnetic_order": "ferromagnetic", "kind_of_order_is_decided_in_this_method": false}, "notes_on_the_results": {"notes": ["The plasma frequency is 3.41 eV in the ab plane and 2.71 along c, with a root mean square of 3.19.", "The resistivity times λ is 16.1 × 10⁻¹⁶ Ω m² in the ab plane and 23.4 along c, with a harmonic mean of 18.0.", "The mean plasma frequency is 2.47 eV for the majority spin and 2.03 eV for the minority spin, which add in squares. In these sums the two spins have 0.14 and 0.41 states per eV and atom, with root-mean-square velocities of 4.95 and 2.39 × 10⁵ m/s. With one relaxation time, the current's spin polarisation is 19%, in favour of the majority spin.", "The remaining notes are on the crystal's structure and ground state.", "The magnetic order is undecided, since the lowest states are too close to rank with confidence."]}, "run_times": {"this_property": ["r²SCAN single point with band energies, 5 runs (12 atoms, 512 k-points, spin-polarised): from 25 s (bands at 58 k-points) to 62 s (bands at 320 k-points) on 16 vCPUs (AMD EPYC), summing to 3.7 min.", "BoltzTraP2, band interpolation and Boltzmann transport, 3 runs (12 atoms, 19 bands): from 8 s (58 irreducible k-points) to 8 s (290 irreducible k-points) on 4 vCPUs (AMD EPYC), summing to 24 s.", "Together these used 60 vCPU-minutes."]}}